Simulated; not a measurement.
{"property": "XPS core-level shifts at a defect", "host": "monoclinic ZrO₂", "formula": "ZrO2", "space_group": "P2_1/c", "defect": "C on a site of O next to Ga on a site of Zr", "symbol": "C_O–Ga_Zr(-3)", "charge": -3, "series": ["Core-level shifts of C in monoclinic ZrO₂", "Core-level shifts of Ga in monoclinic ZrO₂", "Core-level shifts of the host's atoms around a guest on a site of O next to Ga on a site of Zr in monoclinic ZrO₂"], "method": "Every value is calculated by DFT, and not measured, in the plane-wave PAW program VASP 6.6.1. The cell has 144 sites, on a lattice from r²SCAN in our DFT code, with one mean-value k-point, a cutoff of 410 eV, a finer grid for the density than usual and the PAW files C, Ga_d_GW, O and Zr_sv. The start is the lowest state of this charge in an earlier search of many sites, shapes and spins, in r²SCAN and HSE06. Its relaxation is in the meta-GGA r²SCAN, as a closed shell. That state's bonds, charges and core levels are used to choose at most three atoms, within 5.5 Å of the defect. On that structure, r²SCAN, the screened hybrid HSE06 and the GGA PBEsol give each one's binding energy as the difference of two total energies (ΔSCF), without and with a whole core hole. Its electron leaves the cell, the valence electrons relax, and the atoms and the other core electrons are held. The hole has no spin, and there is no spin–orbit coupling. Such an energy holds a constant of the PAW file, so only its shift is given, from a reference in the same supercell. Our own code aligns each cell with the perfect one by its far atoms' core levels, and takes out the potential of a charged defect's images, as Kumagai and Oba's point charges (Phys. Rev. B 89, 195205) in the crystal's calculated static permittivity. Bader charges are from critic2, with the smooth valence density summed in the whole density's basins, so they can differ from all-electron ones. The warm-ups start from neutral atoms' density, which in a charged cell draws a harmless warning from VASP's mixer (BRMIX).", "definitions": "A positive shift is to a higher binding energy. It's that between two peaks of one sample, with one Fermi level, in the limit of few defects. A defect that moves the Fermi level also moves all the peaks together, which isn't counted. A charged defect's own potential is counted, with no screening by free carriers or by a nearby defect of the other sign. The initial-state part is from the Kohn–Sham core level in the ground state, and the screening part is the rest, which is negative where the electrons screen the hole better than at the reference. The final state is the one that an SCF with a closed shell reached, and there are no satellites, widths or intensities. Few atoms lie beside a dilute defect, so a shift doesn't show that its peak could be seen. A small v is a vacancy.", "lab_check": "This method missed its lab check, whose mark was a mean miss of 25%. On 36 shifts of a host's atom with one or two known bonds changed, r²SCAN's mean miss was 0.63 eV, or 56% of the measured shifts' mean size (59% in HSE06 and 52% in PBEsol). Of the 34 that were measured at 0.3 eV or more, it gave 33 the right sign and 1 almost no shift, but it gave the smaller shift of Si–H in silicon the wrong sign. All are lines of O, C, Si, Ge or As, so no metal's line was checked, and none was measured at a lone defect in a bulk crystal. They are of the same bond at a surface, at an interface or in a film, where its strain, screening and charge differ. Our shift was too large in 13 of the 14 where our defect was charged (mostly O–H), and too small in 15 of the 22 where it was neutral. On 6 shifts between two forms of a guest, mostly in heavily doped or implanted samples, r²SCAN's mean miss was 2.55 eV (89%), with every sign right. Most of that miss is from two shifts in SiO₂ between forms of opposite charge, which it made about 2.5 times too large.", "known_error": "In our tests in r²SCAN, a cell about twice as large moved 35 shifts at 16 charged defects by a mean 0.02 eV (1.5% of their mean size) and at most 0.08, and 12 shifts at 6 neutral ones by a mean 0.04 eV (6%) and at most 0.15, at a deep defect in silicon. A cutoff of 600 eV with harder PAW files for the light elements moved 20 shifts by a mean 0.01 eV (0.7%). Like atoms' core levels in the perfect cells differ by up to 0.04 eV, and mostly by under 0.01, so a shift of under 0.1 eV means little. Searching 61 defects again, with three times the random moves, found a lower state at 7 of their 183 stable charges (4%).", "lines": [{"line": "C 1s", "atom": "C1", "which": "the defect's own C", "neighbours_in_r²SCAN": "1 Ga at 1.95 Å and 3 Zr at 2.18 to 2.21 Å", "Bader_charge_in_r²SCAN_e": -1.71, "against": "the line of C_i(+4) in the same crystal", "note": "With the hole in the reference the lowest empty level lies only 0.04 eV in r²SCAN and 0.03 eV in PBEsol above the highest filled one, at this k-point, and the far atoms feel only part of the charge that they do of a hole in the perfect crystal (74% in PBEsol). So some charge may have fallen towards that hole, or another final state may lie close by, and this shift is less sure.", "shift_eV": {"r²SCAN": -11.79, "HSE06": -12.27, "PBEsol": -10.87}, "agreement_between_methods": "The three methods agree on the sign. They span 1.40 eV, or 12% of their mean size.", "parts_in_r²SCAN_eV": {"initial_state": -10.12, "screening": -1.67}, "alignment_and_images_included_in_r²SCAN_eV": -1.25, "reference_sites_in_r²SCAN": [{"neighbours": "3 O at 1.28 to 1.30 Å and 3 Zr at 2.48 to 2.87 Å", "Bader_charge_e": 2.3}]}, {"line": "Ga 2p", "atom": "Ga2", "which": "the defect's own Ga", "neighbours_in_r²SCAN": "3 O at 1.90 to 2.06 Å and 1 C at 1.95 Å", "Bader_charge_in_r²SCAN_e": 1.7, "against": "the line of Ga_Zr(-1) in the same crystal", "shift_eV": {"r²SCAN": -1.11, "HSE06": -1.2, "PBEsol": -1.01}, "agreement_between_methods": "The three methods agree on the sign. They span 0.19 eV, or 17% of their mean size.", "parts_in_r²SCAN_eV": {"initial_state": -0.74, "screening": -0.37}, "alignment_and_images_included_in_r²SCAN_eV": -0.29, "reference_sites_in_r²SCAN": [{"neighbours": "6 O at 1.93 to 2.25 Å", "Bader_charge_e": 1.99}]}, {"line": "Zr 3d", "atom": "Zr6", "which": "the Zr whose bonds the defect changes most, or one of several such, which is on or near a site of its own, 2.2 Å from the nearest part of the defect", "neighbours_in_r²SCAN": "6 O at 2.07 to 2.31 Å and 1 C at 2.18 Å", "Bader_charge_in_r²SCAN_e": 2.5, "against": "the line of Zr in the perfect crystal", "shift_eV": {"r²SCAN": -1.63, "HSE06": -1.75, "PBEsol": -1.51}, "agreement_between_methods": "The three methods agree on the sign. They span 0.24 eV, or 15% of their mean size.", "parts_in_r²SCAN_eV": {"initial_state": -1.27, "screening": -0.36}, "alignment_and_images_included_in_r²SCAN_eV": -0.52, "reference_sites_in_r²SCAN": [{"neighbours": "7 O at 2.05 to 2.27 Å", "Bader_charge_e": 2.67}]}], "structure_in_r²SCAN": {"shape": "One C lies on a 4-fold site of O, with 1 Ga at 1.95 Å, 3 Zr at 2.18 to 2.21 Å and 4 O at 2.70 to 2.81 Å. One Ga lies 0.36 Å from a 7-fold site of Zr, with 3 O at 1.90 to 2.06 Å and 1 C at 1.95 Å. Those two atoms are 1.95 Å apart. The site of O that holds C is of kind 1 of 2, which has 4 Zr at 2.15 to 2.27 Å in the perfect crystal.", "largest_force_eV_per_Å": 0.03, "triplet_above_the_closed_shell_at_this_structure_and_k_point_eV": 2.58, "nearest_and_most_shifted_atoms": {"columns": "atom, x, y and z (Å from the defect's middle), Bader charge (e), and initial-state shift (eV; C 1s, Ga 2p, O 1s and Zr 3d) from its own site in the perfect crystal, or for one of the defect's own atoms from its reference", "rows": ["C1 0.451 0.590 0.630 -1.71 -10.12", "Ga2 -0.450 -0.590 -0.630 +1.70 -0.74", "O3 -2.041 0.375 -1.024 -1.30 -0.52", "O4 -1.296 -2.209 0.026 -1.31 -0.52", "O5 -0.865 -1.335 -2.505 -1.30 -0.49", "Zr6 2.022 1.773 -0.313 +2.50 -1.27", "Zr7 -0.506 2.175 1.827 +2.52 -1.04", "Zr8 1.619 -0.331 2.270 +2.51 -1.28", "O9 1.072 0.918 -2.086 -1.32 -0.89", "O10 1.562 -1.913 -1.773 -1.34 -0.99", "O11 2.900 1.169 1.605 -1.31 -0.62", "O12 1.175 -2.056 1.117 -1.32 -1.16", "O13 0.084 0.817 3.394 -1.37 -0.54", "O14 1.003 3.449 0.900 -1.37 -0.52", "O15 -2.363 1.240 1.628 -1.31 -0.47", "O16 -1.407 3.036 0.008 -1.31 -0.53", "Zr17 2.057 -3.301 -0.311 +2.66 -0.69", "O18 -1.763 3.827 2.638 -1.31 -0.67"]}, "references": {"C_i(+4)": "One C lies between the sites, with 3 O at 1.28 to 1.30 Å and 3 Zr at 2.48 to 2.87 Å.", "Ga_Zr(-1)": "One Ga lies on a 7-fold site of Zr, with 6 O at 1.93 to 2.25 Å."}, "primitive_cell_Å": ["5.1534 0.0000 -0.0098", "0.0000 5.2249 0.0000", "-0.8617 0.0000 5.2606"], "supercell_matrix": [[-1, -2, -1], [1, -2, 1], [-2, 1, 1]], "nearest_image_Å": 12.5}, "run_times": ["r²SCAN relaxation in VASP, with core levels and a triplet's single point, 3 runs (144 to 145 atoms): 1,028 to 2,436 s each on 16 vCPUs (AMD EPYC, Intel Xeon).", "r²SCAN relaxation of the perfect cell in VASP, with core levels (144 atoms): 244 s on 16 vCPUs (Intel Xeon).", "r²SCAN single point in VASP, and its Bader charges in critic2, 4 runs (144 to 145 atoms): 414 to 565 s each on 16 vCPUs (AMD EPYC).", "r²SCAN single points without a core hole and with each, in VASP, from a semilocal warm-up, 5 runs (144 to 145 atoms): 432 to 1,642 s each on 16 vCPUs (AMD EPYC, Intel Xeon).", "HSE06 single point without a core hole, in VASP, from a semilocal warm-up, 4 runs (144 to 145 atoms): 681 to 1,699 s each on 16 vCPUs (AMD EPYC, Intel Xeon).", "HSE06 single point with a core hole, in VASP, from a semilocal warm-up, 8 runs (144 to 145 atoms): 877 to 1,535 s each on 16 vCPUs (AMD EPYC, Intel Xeon).", "PBEsol single points without a core hole and with each, in VASP, from a semilocal warm-up, 5 runs (144 to 145 atoms): 292 to 753 s each on 16 vCPUs (AMD EPYC, Intel Xeon).", "PBEsol single point without a core hole, in VASP, from a semilocal warm-up (144 atoms): 203 s on 16 vCPUs (AMD EPYC)."]}